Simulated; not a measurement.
{"formula": "Ti4Nb3Sn", "space_group": "P4/mmm", "property": "magnetic ordering temperature, exchange couplings and magnons", "method": {"name": "r²SCAN linear response, with a classical Monte Carlo", "program": "The DFT code and UppASD 6.0.2"}, "notes": ["The spins are turned slightly, with all the electrons free to relax, and the energy is mapped on E = −Σ J e·e over pairs of unit vectors, so a positive J favours parallel spins.", "The Curie–Weiss temperature is much rougher than an ordering temperature, and can have the wrong sign where couplings compete.", "A coupling's neighbours are the number of such pairs that an atom of its first site has, on average.", "The values leave out spin–orbit coupling.", "The remaining notes are on the crystal's structure and ground state.", "r²SCAN can give a metal moments that are too large, or that the real one lacks, and can choose the wrong order."], "caution": "Some of these results are doubtful; see the notes after them.", "values": {"neel_temperature_K": 674, "mean_field_temperature_K": 798, "curie_weiss_temperature_K": -325, "model_keeps_the_order": true, "magnon_bandwidth_meV": 425, "fastest_magnon_speed_km_per_s": 130, "mean_spins_with_what_they_induce_μB": {"Ti": 1.1}, "chief_couplings": [{"pair": "Ti–Ti", "distance_Å": 3.16, "neighbours": 1, "spins": "opposed", "J_meV": -18.5}, {"pair": "Ti–Ti", "distance_Å": 3.28, "neighbours": 4, "spins": "opposed", "J_meV": -17.2}, {"pair": "Ti–Ti", "distance_Å": 3.46, "neighbours": 1, "spins": "opposed", "J_meV": -10.5}, {"pair": "Ti–Ti", "distance_Å": 4.56, "neighbours": 4, "spins": "parallel", "J_meV": 6.9}, {"pair": "Ti–Ti", "distance_Å": 4.65, "neighbours": 2, "spins": "parallel", "J_meV": 8.5}, {"pair": "Ti–Ti", "distance_Å": 4.65, "neighbours": 2, "spins": "parallel", "J_meV": 4.5}, {"pair": "Ti–Ti", "distance_Å": 5.79, "neighbours": 2, "spins": "opposed", "J_meV": -20.6}, {"pair": "Ti–Ti", "distance_Å": 5.79, "neighbours": 2, "spins": "opposed", "J_meV": -5.7}]}, "structure": {"cell": {"a": 4.646, "c": 6.62}, "sites": [["Ti", "4i", 0, 0.5, 0.2386], ["Nb", "1a", 0, 0, 0], ["Nb", "1b", 0, 0, 0.5], ["Nb", "1c", 0.5, 0.5, 0], ["Sn", "1d", 0.5, 0.5, 0.5]], "relaxed_in": "r²SCAN", "starting_structure": "a calculated one from the Alexandria database"}, "ground_state": {"method": "r²SCAN", "program": "dft", "energy_above_hull_meV_per_atom": 49, "magnetic_order": "antiferromagnetic"}, "notes_on_the_results": {"notes": ["The state that began with all its spins parallel has lost its moments, and lies 31 meV per spin above this order in r²SCAN, which is far less than parallel spins do in the model. So its spins don't follow the model, and none of these values can be relied on.", "In this calculation it is a metal.", "All of one atom's couplings add up to: Ti +206 meV. In such a sum each counts as positive where it favours this order. The model fades them out between 12 and 24 Å, and each sum is of the faded ones, though the chief couplings are given whole. In the model, parallel spins lie 145 meV per spin above this order, with the structure held.", "In the model this order is stable against every small turn, so no spiral, canting or other order lies lower.", "Moments this small change their size as they turn, which the model leaves out, so the temperatures may be wrong by a factor of two or more.", "The magnons are from linear spin-wave theory without anisotropy. The higher magnons would be broadened by the electrons' spin flips. The model holds these small moments at a fixed size, so its magnons may be far off.", "The response is on a k-mesh of 864 points, with a smearing of 0.1 eV.", "A metal's distant couplings converge slowly. In our test on 142 metals of up to 16 atoms, by the force theorem, a k-mesh 1.5 times as fine, with the couplings faded out by 36 Å, changed the mean-field temperature by a median 1%. It changed those stiffnesses and magnon speeds that we would give as values by a median 3%, and one in ten by over 14%, and it reversed the order's stability against small turns in 9 of the metals."]}, "run_times": {"this_property": ["r²SCAN single point (8 atoms, 96 k-points, spin-polarised, light settings): 11 s on 4 vCPUs (AMD EPYC).", "r²SCAN single point with exchange couplings (8 atoms, 864 k-points, spin-polarised): 38 min on 8 vCPUs (Intel Xeon).", "UppASD, classical Heisenberg Monte Carlo temperature scan with the model's ground state and spin waves (4 spins and 3,252 couplings per cell, supercells of some thousands of spins): 6.0 min on 4 vCPUs (AMD EPYC).", "Together these used 5.5 vCPU-hours."]}}